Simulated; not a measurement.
{"property": "how strain changes a point defect's energies", "host": "rock-salt TiC", "formula": "TiC", "defect": "Re on a site of Ti", "symbol": "Re_Ti", "method": "Plane-wave PAW DFT, in a supercell of 128 sites with 6×6×6 k-points, Methfessel–Paxton smearing of 0.2 eV and the defect's own symmetry, at 0 K and without vibrations, dispersion or spin–orbit coupling. It started on that site and was rattled and relaxed, and no other site was searched. PBEsol relaxed the atoms to 0.005 eV/Å without strain, and to 0.01 at each strain of the series. r²SCAN and RPBE each moved the atoms again, without strain. Each method has its own lattice and elastic constants, and its cutoff's middle is 390 eV in PBEsol, 450 eV in r²SCAN and 390 eV in RPBE. Each relaxed cell was searched for lower electronic states of that symmetry. A strained one starts from the unstrained structure and magnetic order, so another form may come lower under strain. Dipoles come from the stress less the perfect supercell's, averaged over the defect's own symmetry.", "known_error": "On about 4×4×4 k-points the main method (PBEsol, or RPBE in Fe, Co and Ni) missed 63 measured volumes of solutes and vacancies in elemental metals by just over 25% of their mean size on average, with every clear sign right, which narrowly fails a mark that was set beforehand. It was worst in iron and for both vacancies that were checked, whose contractions came out about twice the measured ones. No compound was checked. The series' departures from straight lines depend on the k-mesh, and are unsure.", "definitions": "Strain and stress are positive in tension. The conventional cell's a lies along x and its b in the plane of x and y, and tensors are listed as xx, yy, zz, yz, xz and xy. The elastic dipole is minus the formation energy's slope in the strain, with the atoms' chemical potentials fixed. The relaxation volume is that energy's slope in the pressure, where 1 Å³ is 6.24 meV/GPa. It's the crystal's change of volume at a fixed number of sites. An atom's listed neighbours are only its nearest, and may leave out bonds that are over about a tenth longer. Under biaxial strain the crystal is a film on the named plane with a free face, and under uniaxial stress a bar along the named direction with free sides, both by linear elasticity.", "notes": [], "host_crystal": {"space_group": "Fm-3m", "a_b_c_Å": {"PBEsol": [4.293, 4.293, 4.293], "r²SCAN": [4.327, 4.327, 4.327], "RPBE": [4.359, 4.359, 4.359]}, "volume_per_atom_Å3": {"PBEsol": 9.89, "r²SCAN": 10.13, "RPBE": 10.36}, "bulk_modulus_GPa": {"PBEsol": 268, "r²SCAN": 263, "RPBE": 238}, "elastic_constants_in_PBEsol_GPa": {"C11": 556, "C12": 124, "C44": 173}}, "structure_in_PBEsol": {"point_group_within_0.04_Å": "m-3m", "in_words": "One Re has 6 C at 2.13 Å, and lies on a site of Ti, which in the perfect crystal has 6 neighbours at a mean 2.15 Å.", "nearest_atoms_Å": ["Re 0.00 0.00 0.00", "C 2.13 0.00 0.00", "C 0.00 0.00 -2.13", "C 0.00 0.00 2.13", "C 0.00 -2.13 0.00", "C 0.00 2.13 0.00", "C -2.13 0.00 0.00"]}, "Bader_charges_and_volumes_in_PBEsol": "Re +1.32 e and 12.2 Å³; the perfect host's C -1.66 e and 11.8 Å³; the perfect host's Ti +1.66 e and 8.0 Å³", "elastic_dipole_eV": {"PBEsol": [-2.1, -2.1, -2.1, 0.0, 0.0, 0.0], "r²SCAN": [-2.8, -2.8, -2.8, 0.0, 0.0, 0.0], "RPBE": [-2.5, -2.5, -2.5, 0.0, 0.0, 0.0]}, "relaxation_volume_Å3": {"PBEsol": -1.2, "r²SCAN": -1.7, "RPBE": -1.7}, "slopes_of_the_formation_energy": {"meV_per_%_of_biaxial_strain": {"(0 0 1)": {"PBEsol": 32, "r²SCAN": 42, "RPBE": 38}}, "meV_per_%_of_strain_under_uniaxial_stress": {"[1 0 0]": {"PBEsol": 13, "r²SCAN": 17, "RPBE": 15}}}, "agreement_of_the_methods": "Each of the defect's volumes and slopes has 3 methods. Of the 3 that aren't close to zero, they agree on every sign, and their range is a median 24% of the largest size.", "series_in_PBEsol": {"hydrostatic_pressure": {"volume_change_%": [-1.5, 0.0, 1.5], "pressure_GPa": [4.15, 0.0, -3.89], "defect": {"change_in_formation_energy_meV": [-29, 0, 32], "mean_distance_from_Re_to_its_6_nearest_C_Å": [2.123, 2.131, 2.14]}}, "biaxial_strain_on_(0 0 1)": {"strain_%": [-2.0, -1.0, 0.0, 1.0, 2.0], "stress_GPa": [-14.02, -6.61, 0.0, 5.9, 11.16], "volume_change_per_unit_strain": 1.55, "defect": {"change_in_formation_energy_meV": [-50, -29, 0, 35, 76], "mean_distance_from_Re_to_its_6_nearest_C_Å": [2.114, 2.123, 2.131, 2.14, 2.149]}}, "uniaxial_stress_along_[1 0 0]": {"strain_%": [-1.0, 0.0, 1.0], "stress_GPa": [-5.38, 0.0, 4.84], "volume_change_per_unit_strain": 0.64, "defect": {"change_in_formation_energy_meV": [-12, 0, 14], "mean_distance_from_Re_to_its_6_nearest_C_Å": [2.128, 2.131, 2.135]}}}, "run_times": ["PBEsol relaxation, in the DFT code (128 atoms): 18 s on 32 vCPUs (AMD EPYC).", "PBEsol relaxation and search for lower states of the perfect supercell, in the DFT code (128 atoms): 54 s on 32 vCPUs (AMD EPYC).", "PBEsol relaxation and search for lower states, in the DFT code (128 atoms): 187 s on 32 vCPUs (Intel Xeon).", "PBEsol relaxations and searches for lower states under strain of the perfect supercell, in the DFT code, 3 runs (128 atoms): 163 to 793 s each on 32 vCPUs (AMD EPYC).", "PBEsol relaxations and searches for lower states under strain, in the DFT code, 3 runs (128 atoms): 372 to 1,235 s each on 32 vCPUs (AMD EPYC, AMD EPYC 9755, Intel Xeon).", "r²SCAN relaxation and search for lower states of the perfect supercell, in the DFT code (128 atoms): 128 s on 32 vCPUs (AMD EPYC).", "r²SCAN relaxation and search for lower states, in the DFT code (128 atoms): 395 s on 32 vCPUs (Intel Xeon).", "RPBE relaxation and search for lower states of the perfect supercell, in the DFT code (128 atoms): 79 s on 32 vCPUs (AMD EPYC).", "RPBE relaxation and search for lower states, in the DFT code (128 atoms): 190 s on 32 vCPUs (AMD EPYC)."]}